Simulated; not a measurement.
{"formula": "YbRhIn2", "space_group": "Cmcm", "property": "Bader charges", "method": {"name": "r²SCAN, with Bader's analysis of the density", "program": "our DFT code", "known_error": "In our tests on over 100 crystals, our DFT code's and VASP's mean charges of an element differed by 0.01 e in the median, and by about 0.3 e at most, in perchlorates, where our DFT code's match a calculation with all the electrons."}, "notes": ["A Bader charge is not an oxidation state: in a salt it's usually smaller, and in an alloy it also counts how the atoms share the space.", "Our own script averages the atoms' charges, and gives any maximum of the density on a bond between two like atoms of a non-metal or metalloid to those atoms.", "Electrons between the atoms, as in an electride, count as an atom's unless the density has a maximum there.", "The values leave out spin–orbit coupling.", "The remaining notes are on the crystal's structure and ground state.", "r²SCAN binds trivalent Yb too weakly, by about 0.6 eV for each Yb atom beyond its usual error, and divalent YbCl₂ by 0.4, in our tests against measurement. It also puts Yb's filled 4f levels too high, which narrows the gap of a compound of divalent Yb or closes it."], "caution": "The crystal's structure or ground state is in some doubt; see the notes after the results.", "values": {"mean_charges_e": {"Yb": 1.37, "Rh": -1.28, "In": -0.05}, "mean_basin_volumes_Å3": {"Yb": 17.2, "Rh": 23.1, "In": 23.2}}, "structure": {"cell": {"a": 4.201, "b": 10.201, "c": 8.103}, "sites": [["Yb", "4c", 0, 0.0662, 0.25], ["Rh", "4c", 0, 0.7805, 0.25], ["In", "8f", 0, 0.3545, 0.0503]], "relaxed_in": "r²SCAN", "starting_structure": "a calculated one from the Materials Project"}, "ground_state": {"method": "r²SCAN", "program": "our DFT code", "energy_above_hull_meV_per_atom": 0, "magnetic_order": "none"}, "notes_on_the_results": {"notes": ["The remaining notes are on the crystal's structure and ground state.", "Learned potentials relaxed some other structures of this formula and put them higher, and DFT didn't calculate them, so one may still be lower.", "Spin–orbit coupling takes the ground state's density of states at the Fermi level from 0.75 to 1.50 per eV per atom. So large a change may come from a sharp peak, and is then unreliable."]}, "run_times": {"this_property": ["Our DFT code, r²SCAN single point with Bader charges (8 atoms, 540 k-points): 45 s on 4 vCPUs (AMD EPYC)."]}}